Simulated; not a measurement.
{"material": "LaGa₀.₇₅In₀.₂₅O₃/PbHf₀.₇₅Ti₀.₂₅O₃ on GdScO₃(001)", "family": "junctions of perovskite oxides", "design": {"substrate": "GdScO3", "face": "001", "first": "LaGa0.75In0.25O3", "second": "PbHf0.75Ti0.25O3"}, "junction": "LaGa₀.₇₅In₀.₂₅O₃/PbHf₀.₇₅Ti₀.₂₅O₃ on GdScO₃(001)", "structure": "perovskite", "substrate": "GdScO₃", "face": "(001)", "method": {"program": "dft", "version": "0.2.0 for most permittivities and relaxations of superlattices", "settings": "PAW at 520 eV. Each layer is relaxed in r²SCAN as a strained bulk crystal. Its band edges are those of a dielectric-dependent hybrid, which is PBE0 with its share of exact exchange set once to the inverse of the layer's electronic permittivity in r²SCAN. r²SCAN adds the shifts from a finer k-mesh and from spin–orbit coupling. The potentials at the atoms of an r²SCAN superlattice line up the two layers, whose middles are held while the interfaces relax, and the barriers are the mean of its two interfaces'."}, "check_against_measurements": {"summary": "The barrier for holes was compared with five measured junctions (Schafranek et al., 2011; Treske et al., 2015; Baniecki et al., 2017; Kim et al., 2019; Hoffmann et al., 2026), which are too few for a verdict. Two of the five are photoemission values that their authors think 0.3 and 0.4 eV too small, and two more junctions were left out since laboratories disagree. Its mean error was 0.58 eV in a value, more than the measured values' mean size of 0.34 eV, and 0.43 eV in a change between two junctions, which beats predicting no change (0.73 eV) only through one of the five. Two barriers calculated as 1.1 eV were measured as 0.16 and 0.30 eV, and one calculated as −0.54 eV as 0.15 eV. HSE06, which hadn't been chosen beforehand, did better on the same five, with 0.37 eV in a value and 0.16 eV in a change. The barrier for electrons did worse than predicting no change, with a mean error of 1.2 eV on six junctions, whose values were derived from valence offsets and gaps, or from tunnelling fits that their authors call underestimates (Kim et al., 2017 and 2019; Cho et al., 2021). Alloys and the gaps are unchecked.", "properties": {"barrier for holes": {"bar": "missed, with too few cases, an error in a change of 0.43 eV, against a bar of 0.35 and 0.73 for predicting no change, and an error in a value of 0.58 eV, against a bar of 0.17", "least_change_taken_as_resolved": "0.75 eV"}}, "failed": {"barrier for electrons": "an error in a change of 0.83 eV, against a bar of 0.13 and 0.27 for predicting no change"}}, "warnings": "An alloy is one small ordered cell, the interfaces are undoped, and the atoms don't vibrate. Whether a layer could be grown, or would relax its strain, separate or take another structure, is untested. Each bulk layer keeps a centre of inversion, so a ferroelectric is calculated unpolarised. The superlattice's free planes can polarise. In five junctions with a titanate, barring their moves in the plane changed the r²SCAN line-up by up to 0.05 eV. Relaxed in the DFT code's r²SCAN, eleven alloys' lattice constants lay from 0.1% below to 0.8% above the interpolated ones, so an alloy's strains can be out by that much. Two B cations in equal amounts are in rock-salt order, whose gap may be far from a random alloy's. The layers share an AO plane at one interface and a BO₂ plane at the other, and the barriers are the mean of the two. Those planes leave no charge even where the cations' valences differ, so any electron gas is left out.", "definitions": "The barrier for electrons is the second layer's conduction edge less the first's, and that for holes is the first's valence edge less the second's. Of the four methods, the last is the result, and the only one that the check against measurements speaks of. The substrate only sets the lattice in the plane. Strain is positive under tension, against a lattice that in an alloy is interpolated linearly between calculated ones.", "barriers_from_the_first_layer_into_the_second_eV": {"r²SCAN": {"electrons": -1.211, "holes": -0.319}, "HSE06": {"electrons": -1.323, "holes": -0.62}, "dielectric-dependent hybrid": {"electrons": -1.439, "holes": -0.853}, "that hybrid with spin–orbit coupling": {"electrons": -1.783, "holes": -0.842}}, "calculated_alignment": "straddling (type I)", "layers": [{"material": "LaGa₀.₇₅In₀.₂₅O₃", "is_an_ordered_model_of_an_alloy": true, "strains_along_the_cell_vectors_in_the_plane_percent": [0.18, 0.18], "principal_strains_in_the_plane_percent": [0.18, 0.18], "strain_along_the_growth_percent": 0.22, "mean_bonds_A": {"In–O": 2.13, "Ga–O": 2.0}, "mean_B_O_B_angles_degrees": {"in the plane": 154.4, "across the plane": 153.8}, "electronic_permittivity_r2scan": 4.59, "share_of_exact_exchange": 0.218, "orbitals_of_the_edges_r2scan": {"valence": {"O 2p": 0.927, "In 4d": 0.006, "La 5p": 0.015, "La 5d": 0.034, "La 4f": 0.011}, "conduction": {"O 2s": 0.259, "O 2p": 0.13, "In 5s": 0.139, "Ga 4s": 0.306, "La 5s": 0.018, "La 6s": 0.124, "La 5d": 0.011, "La 4f": 0.01}}, "gap_eV": {"r²SCAN": 4.136, "HSE06": 5.093, "dielectric-dependent hybrid": 5.513, "that hybrid with spin–orbit coupling": 5.513}, "structure_before_relaxing_A": {"symbols": ["O", "O", "O", "O", "O", "O", "O", "O", "O", "O", "O", "O", "In", "Ga", "Ga", "Ga", "La", "La", "La", "La"], "cell": [[5.601, 0.0, 0.0], [0.0, 5.601, 0.0], [0.0, 0.0, 7.898527]], "positions": [[1.260225, 1.540275, -0.19746], [4.060725, 1.260225, 0.19746], [1.540275, 4.340775, -0.19746], [4.340775, 4.060725, 0.19746], [0.280055, 0.0, 1.974632], [2.520445, 2.8005, 1.974632], [1.260225, 1.540275, 4.146723], [4.060725, 1.260225, 3.751803], [1.540275, 4.340775, 4.146723], [4.340775, 4.060725, 3.751803], [-0.280055, 0.0, 5.923895], [3.080555, 2.8005, 5.923895], [0.0, 0.0, 0.0], [2.8005, 2.8005, 0.0], [0.0, 0.0, 3.949263], [2.8005, 2.8005, 3.949263], [2.8005, 0.0, 1.974632], [0.0, 2.8005, 1.974632], [2.8005, 0.0, 5.923895], [0.0, 2.8005, 5.923895]]}, "structure_after_relaxing_A": {"symbols": ["O", "O", "O", "O", "O", "O", "O", "O", "O", "O", "O", "O", "In", "Ga", "Ga", "Ga", "La", "La", "La", "La"], "cell": [[5.601, 0.0, 0.0], [0.0, 5.601, 0.0], [-0.02486, -0.006664, 7.924474]], "positions": [[1.189766, 1.706114, 7.571747], [3.875021, 1.197509, 0.343286], [1.701119, 4.396826, 7.581188], [4.386374, 3.888222, 0.352727], [0.437844, 0.090053, 2.084006], [2.338914, 2.897564, 2.014676], [1.241481, 1.554791, 4.298555], [4.0366, 1.248694, 3.632314], [1.53954, 4.345641, 4.29216], [4.334659, 4.039544, 3.625919], [5.138296, -0.096718, 5.840468], [3.237226, 2.696772, 5.909798], [0.0, -0.0, 0.0], [2.8005, 2.8005, 0.0], [-0.01243, -0.003332, 3.962237], [2.78807, 2.797168, 3.962237], [2.833021, -0.197169, 2.026644], [-0.048097, 2.629787, 2.038001], [2.743119, 0.190504, 5.897831], [0.023236, 2.964549, 5.886473]]}}, {"material": "PbHf₀.₇₅Ti₀.₂₅O₃", "is_an_ordered_model_of_an_alloy": true, "strains_along_the_cell_vectors_in_the_plane_percent": [-2.61, -2.61], "principal_strains_in_the_plane_percent": [-2.61, -2.61], "strain_along_the_growth_percent": 2.62, "mean_bonds_A": {"Hf–O": 2.069, "Ti–O": 1.974}, "mean_B_O_B_angles_degrees": {"in the plane": 158.4, "across the plane": 169.8}, "electronic_permittivity_r2scan": 6.22, "share_of_exact_exchange": 0.161, "orbitals_of_the_edges_r2scan": {"valence": {"O 2p": 0.748, "Pb 6s": 0.243}, "conduction": {"O 2s": 0.149, "O 2p": 0.032, "Hf 5s": 0.009, "Hf 5d": 0.037, "Ti 3d": 0.028, "Pb 6p": 0.741}}, "gap_eV": {"r²SCAN": 2.607, "HSE06": 3.15, "dielectric-dependent hybrid": 3.221, "that hybrid with spin–orbit coupling": 2.888}, "structure_before_relaxing_A": {"symbols": ["O", "O", "O", "O", "O", "O", "O", "O", "O", "O", "O", "O", "Hf", "Hf", "Hf", "Ti", "Pb", "Pb", "Pb", "Pb"], "cell": [[5.601, 0.0, 0.0], [0.0, 5.601, 0.0], [0.0, 0.0, 8.26401]], "positions": [[1.260225, 1.540275, -0.206578], [4.060725, 1.260225, 0.206578], [1.540275, 4.340775, -0.206578], [4.340775, 4.060725, 0.206578], [0.28008, 0.0, 2.066003], [2.52042, 2.8005, 2.066003], [1.540275, 1.260225, 4.338584], [4.340775, 1.540275, 3.925427], [1.260225, 4.060725, 4.338584], [4.060725, 4.340775, 3.925427], [-0.28008, 0.0, 6.198008], [3.08058, 2.8005, 6.198008], [0.0, 0.0, 0.0], [2.8005, 2.8005, 0.0], [0.0, 0.0, 4.132005], [2.8005, 2.8005, 4.132005], [2.8005, 0.0, 2.066003], [0.0, 2.8005, 2.066003], [2.8005, 0.0, 6.198008], [0.0, 2.8005, 6.198008]]}, "structure_after_relaxing_A": {"symbols": ["O", "O", "O", "O", "O", "O", "O", "O", "O", "O", "O", "O", "Hf", "Hf", "Hf", "Ti", "Pb", "Pb", "Pb", "Pb"], "cell": [[5.601, 0.0, 0.0], [0.0, 5.601, 0.0], [0.016411, -0.047809, 8.347002]], "positions": [[1.06863, 1.701413, 8.206606], [3.844831, 1.045301, 0.006898], [1.77258, 4.50789, 8.340105], [4.548781, 3.851778, 0.140396], [0.138386, 0.11384, 2.091158], [2.668234, 2.658054, 2.131093], [1.612432, 1.259517, 4.315779], [4.332397, 1.586225, 4.159332], [1.285014, 3.966966, 4.18767], [4.004979, 4.293674, 4.031223], [5.479025, -0.161649, 6.255844], [2.949177, 2.895137, 6.21591], [-0.0, -0.0, -0.0], [2.8005, 2.8005, 0.0], [0.008205, -0.023904, 4.173501], [2.808705, 2.776596, 4.173501], [2.780104, 0.047746, 2.123047], [0.053465, 2.763587, 2.152185], [2.837307, -0.095555, 6.223956], [-0.037054, 2.789604, 6.194817]]}}], "superlattice": {"thicknesses_A": {"LaGa₀.₇₅In₀.₂₅O₃": 21.8, "PbHf₀.₇₅Ti₀.₂₅O₃": 27.1}, "atoms_held": [1, 3, 6, 8, 11, 14, 17, 20, 23, 26, 29, 31, 34, 36, 39, 42, 45, 48, 51, 53, 56, 59, 63, 66, 70, 73, 76, 79, 82, 85, 89, 92, 95, 98, 102, 105, 108, 111, 115, 118], "structure_before_relaxing_A": {"symbols": ["O", "O", "O", "O", "O", "O", "O", "O", "O", "O", "O", "O", "O", "O", "O", "O", "O", "O", "O", "O", "O", "O", "O", "O", "O", "O", "O", "O", "O", "O", "O", "O", "O", "In", "In", "In", "Ga", "Ga", "Ga", "Ga", "Ga", "Ga", "Ga", "Ga", "La", "La", "La", "La", "La", "La", "La", "La", "La", "La", "La", "O", "O", "O", "O", "O", "O", "O", "O", "O", "O", "O", "O", "O", "O", "O", "O", "O", "O", "O", "O", "O", "O", "O", "O", "O", "O", "O", "O", "O", "O", "O", "O", "O", "O", "O", "O", "O", "O", "O", "Hf", "Hf", "Hf", "Hf", "Hf", "Hf", "Hf", "Hf", "Hf", "Hf", "Ti", "Ti", "Ti", "Pb", "Pb", "Pb", "Pb", "Pb", "Pb", "Pb", "Pb", "Pb", "Pb", "Pb", "Pb", "Pb"], "cell": [[5.601, 0.0, 0.0], [0.0, 5.601, 0.0], [-0.015029, -0.173705, 48.92006]], "positions": [[1.199597, 1.539073, 48.567333], [1.189766, 1.706114, 7.571747], [1.164906, 1.69945, 15.496221], [3.850161, 1.190845, 8.26776], [3.825301, 1.184181, 16.192234], [1.71095, 4.229785, 48.576774], [1.701119, 4.396826, 7.581188], [1.676259, 4.390162, 15.505662], [4.361514, 3.881558, 8.277201], [4.336654, 3.874894, 16.201675], [0.437844, 0.090053, 2.084006], [0.412984, 0.083389, 10.00848], [0.388124, 0.076725, 17.932954], [2.338914, 2.897564, 2.014676], [2.314054, 2.8909, 9.93915], [2.289194, 2.884236, 17.863624], [1.241481, 1.554791, 4.298555], [1.216621, 1.548127, 12.223029], [1.191761, 1.541463, 20.147503], [4.0366, 1.248694, 3.632314], [4.01174, 1.24203, 11.556788], [3.98688, 1.235366, 19.481262], [1.53954, 4.345641, 4.29216], [1.51468, 4.338977, 12.216634], [1.48982, 4.332313, 20.141108], [4.334659, 4.039544, 3.625919], [4.309799, 4.03288, 11.550393], [4.284939, 4.026216, 19.474867], [5.138296, 5.504282, 5.840468], [5.113436, 5.497618, 13.764942], [3.237226, 2.696772, 5.909798], [3.212366, 2.690108, 13.834272], [3.187506, 2.683444, 21.758746], [0.0, 0.0, -0.0], [5.57614, -0.006664, 7.924474], [5.55128, -0.013328, 15.848948], [2.77564, 2.793836, 7.924474], [2.75078, 2.787172, 15.848948], [5.58857, -0.003332, 3.962237], [5.56371, -0.009996, 11.886711], [5.53885, -0.01666, 19.811185], [2.78807, 2.797168, 3.962237], [2.76321, 2.790504, 11.886711], [2.73835, 2.78384, 19.811185], [2.833021, 5.403831, 2.026644], [2.808161, 5.397167, 9.951118], [2.783301, 5.390503, 17.875592], [5.552903, 2.629787, 2.038001], [5.528043, 2.623123, 9.962475], [5.503183, 2.616459, 17.886949], [2.743119, 0.190504, 5.897831], [2.718259, 0.18384, 13.822305], [0.023236, 2.964549, 5.886473], [-0.001624, 2.957885, 13.810947], [5.574516, 2.951221, 21.735421], [0.987957, 1.718944, 23.738658], [1.004368, 1.671135, 32.08566], [1.020779, 1.623326, 40.432662], [3.780569, 1.015023, 23.885952], [3.79698, 0.967214, 32.232954], [3.813391, 0.919405, 40.579956], [3.844831, 1.045301, 0.006898], [1.691907, 4.525421, 23.872157], [1.708318, 4.477612, 32.219159], [1.724729, 4.429803, 40.566161], [4.484519, 3.8215, 24.01945], [4.50093, 3.773691, 32.366452], [4.517341, 3.725882, 40.713454], [4.548781, 3.851778, 0.140396], [0.074124, 0.083562, 25.970212], [0.090535, 0.035753, 34.317214], [0.106946, -0.012056, 42.664216], [2.603972, 2.627776, 26.010147], [2.620383, 2.579967, 34.357149], [2.636794, 2.532158, 42.704151], [1.54817, 1.229239, 28.194833], [1.564581, 1.18143, 36.541835], [1.580992, 1.133621, 44.888837], [4.268135, 1.555947, 28.038386], [4.284546, 1.508138, 36.385388], [4.300957, 1.460329, 44.73239], [1.220752, 3.936688, 28.066724], [1.237163, 3.888879, 36.413726], [1.253574, 3.84107, 44.760728], [3.940717, 4.263396, 27.910277], [3.957128, 4.215587, 36.257279], [3.973539, 4.167778, 44.604281], [5.398352, 5.456882, 21.787896], [5.414763, 5.409073, 30.134898], [5.431174, 5.361264, 38.4819], [5.447585, 5.313455, 46.828902], [2.884915, 2.864859, 30.094964], [2.901326, 2.81705, 38.441966], [2.917737, 2.769241, 46.788968], [5.536738, -0.030278, 23.879054], [5.553149, -0.078087, 32.226056], [5.56956, -0.125896, 40.573058], [2.736238, 2.770222, 23.879054], [2.752649, 2.722413, 32.226056], [2.76906, 2.674604, 40.573058], [2.8005, 2.8005, -0.0], [5.544943, -0.054182, 28.052555], [5.561354, -0.101991, 36.399557], [5.577765, -0.1498, 44.746559], [2.744443, 2.746318, 28.052555], [2.760854, 2.698509, 36.399557], [2.777265, 2.6507, 44.746559], [2.715842, 0.017468, 26.002101], [2.732253, -0.030341, 34.349103], [2.748664, -0.07815, 42.696105], [5.590203, 2.733309, 26.031239], [0.005614, 2.6855, 34.378241], [0.022025, 2.637691, 42.725243], [2.756634, 5.522976, 21.756008], [2.773045, 5.475167, 30.10301], [2.789456, 5.427358, 38.450012], [2.805867, 5.379549, 46.797014], [5.499684, 2.759326, 30.073871], [5.516095, 2.711517, 38.420873], [5.532506, 2.663708, 46.767875]]}, "structure_after_relaxing_A": {"symbols": ["O", "O", "O", "O", "O", "O", "O", "O", "O", "O", "O", "O", "O", "O", "O", "O", "O", "O", "O", "O", "O", "O", "O", "O", "O", "O", "O", "O", "O", "O", "O", "O", "O", "In", "In", "In", "Ga", "Ga", "Ga", "Ga", "Ga", "Ga", "Ga", "Ga", "La", "La", "La", "La", "La", "La", "La", "La", "La", "La", "La", "O", "O", "O", "O", "O", "O", "O", "O", "O", "O", "O", "O", "O", "O", "O", "O", "O", "O", "O", "O", "O", "O", "O", "O", "O", "O", "O", "O", "O", "O", "O", "O", "O", "O", "O", "O", "O", "O", "O", "Hf", "Hf", "Hf", "Hf", "Hf", "Hf", "Hf", "Hf", "Hf", "Hf", "Ti", "Ti", "Ti", "Pb", "Pb", "Pb", "Pb", "Pb", "Pb", "Pb", "Pb", "Pb", "Pb", "Pb", "Pb", "Pb"], "cell": [[5.601, 0.0, 0.0], [0.0, 5.601, 0.0], [-0.015029, -0.173705, 48.92006]], "positions": [[0.987446, 1.680619, 48.742831], [1.189766, 1.706114, 7.571747], [1.155107, 1.712532, 15.503906], [3.850161, 1.190845, 8.26776], [3.810735, 1.164134, 16.191979], [1.810562, 4.441416, 48.741517], [1.701119, 4.396826, 7.581188], [1.692342, 4.402374, 15.526538], [4.361514, 3.881558, 8.277201], [4.35489, 3.860996, 16.198371], [0.427571, 0.10057, 2.112307], [0.412984, 0.083389, 10.00848], [0.369967, 0.069196, 17.930815], [2.360117, 2.891129, 2.044201], [2.314054, 2.8909, 9.93915], [2.326804, 2.863123, 17.850642], [1.264761, 1.546873, 4.31849], [1.216621, 1.548127, 12.223029], [1.204772, 1.509641, 20.08396], [4.053222, 1.284573, 3.682663], [4.01174, 1.24203, 11.556788], [4.054877, 1.291707, 19.546322], [1.526144, 4.332707, 4.311585], [1.51468, 4.338977, 12.216634], [1.398735, 4.224209, 20.053415], [4.307323, 4.065313, 3.670817], [4.309799, 4.03288, 11.550393], [4.246946, 4.058333, 19.525046], [5.14301, 5.511539, 5.852137], [5.113436, 5.497618, 13.764942], [3.236217, 2.704658, 5.938478], [3.212366, 2.690108, 13.834272], [3.07634, 2.782976, 21.797701], [-0.007676, -0.011338, -0.042928], [5.57614, -0.006664, 7.924474], [5.550805, -0.010541, 15.849724], [2.77564, 2.793836, 7.924474], [2.759544, 2.786111, 15.85186], [5.589016, -0.002452, 3.976894], [5.56371, -0.009996, 11.886711], [5.552517, -0.026495, 19.83235], [2.790152, 2.808737, 4.006757], [2.76321, 2.790504, 11.886711], [2.717552, 2.751675, 19.80612], [2.820886, 5.434635, 2.09652], [2.808161, 5.397167, 9.951118], [2.7785, 5.403094, 17.896576], [5.551974, 2.623452, 2.088661], [5.528043, 2.623123, 9.962475], [5.528675, 2.638124, 17.891986], [2.748859, 0.187184, 5.914832], [2.718259, 0.18384, 13.822305], [0.019502, 2.960093, 5.899239], [-0.001624, 2.957885, 13.810947], [5.515471, 2.882676, 21.644919], [0.995807, 1.729952, 23.553856], [1.004368, 1.671135, 32.08566], [1.008327, 1.633264, 40.428556], [3.802148, 1.03253, 24.056505], [3.79698, 0.967214, 32.232954], [3.829677, 0.939639, 40.607091], [3.90713, 1.200681, 0.421121], [1.653606, 4.484272, 23.767712], [1.708318, 4.477612, 32.219159], [1.730503, 4.439071, 40.492214], [4.51885, 3.806984, 23.972687], [4.50093, 3.773691, 32.366452], [4.49943, 3.740795, 40.723471], [4.408246, 3.94534, 0.431154], [0.157496, 0.05105, 25.954529], [0.090535, 0.035753, 34.317214], [0.188112, -0.031301, 42.64164], [2.540385, 2.652289, 26.010406], [2.620383, 2.579967, 34.357149], [2.537499, 2.724962, 42.677076], [1.551897, 1.221946, 28.203645], [1.564581, 1.18143, 36.541835], [1.290099, 1.455127, 44.874711], [4.259051, 1.538368, 27.985671], [4.284546, 1.508138, 36.385388], [4.050013, 1.273759, 44.533144], [1.219037, 3.92856, 28.097376], [1.237163, 3.888879, 36.413726], [1.518601, 4.165649, 44.852133], [3.962425, 4.237555, 27.89288], [3.957128, 4.215587, 36.257279], [4.171504, 3.988832, 44.545046], [5.286324, 5.473273, 21.786469], [5.405739, 5.415592, 30.129315], [5.431174, 5.361264, 38.4819], [5.298657, 5.630461, 46.754533], [2.903278, 2.847056, 30.093978], [2.901326, 2.81705, 38.441966], [2.995262, 2.73066, 46.75398], [5.528636, -0.007, 23.845267], [5.553149, -0.078087, 32.226056], [5.570729, -0.134653, 40.565908], [2.758003, 2.779995, 23.870613], [2.752649, 2.722413, 32.226056], [2.760773, 2.659819, 40.553283], [2.776011, 2.796522, -0.074657], [5.547559, -0.049093, 28.039232], [5.561354, -0.101991, 36.399557], [5.558248, -0.167312, 44.722109], [2.731119, 2.750725, 28.042313], [2.760854, 2.698509, 36.399557], [2.792576, 2.620977, 44.694436], [2.70935, 0.026223, 26.010494], [2.732253, -0.030341, 34.349103], [2.739716, -0.285211, 42.681159], [5.575552, 2.763104, 26.030247], [0.005614, 2.6855, 34.378241], [0.024984, 2.567708, 42.686062], [2.697196, 5.628205, 21.652636], [2.772323, 5.486275, 30.107405], [2.789456, 5.427358, 38.450012], [2.753571, 5.297135, 46.717631], [5.48602, 2.762736, 30.070227], [5.516095, 2.711517, 38.420873], [5.608115, 2.503663, 46.731589]]}}, "run_times": ["r²SCAN relaxation of a strained layer in the DFT code, 4 runs (20 atoms): 80 to 187 s each on 16 vCPUs (AMD EPYC, Intel Xeon).", "r²SCAN bands and permittivity of a strained layer in the DFT code, 2 runs (20 atoms): 209 to 225 s each on 16 vCPUs (Intel Xeon).", "r²SCAN, HSE06, dielectric-dependent hybrid and spin–orbit levels of a strained layer in the DFT code, 2 runs (20 atoms): 305 to 409 s each on 16 vCPUs (Intel Xeon).", "r²SCAN relaxation of the superlattice (120 atoms): 615 s on 16 vCPUs (Intel Xeon)."]}